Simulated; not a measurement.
{"formula": "Sc2Cu2Zn", "space_group": "Immm", "property": "electric field gradients and quadrupole couplings", "method": {"name": "r²SCAN", "program": "dft", "known_error": "In our tests on 74 crystals, none a known magnet or with a U, 83 quadrupole couplings lay typically 10% from the measured ones, but small ones can be far off, and in four salts with nearly degenerate d orbitals Fe's Mössbauer splittings were mostly 1.6 to 3 times too large."}, "notes": ["The gradients are for atoms at rest. Vzz is the tensor's principal value of largest size. A coupling is the size of eQVzz/h, for the isotope's tabulated quadrupole moment Q (Stone, IAEA, INDC(NDS)-0833, 2021).", "The gradients are those of the magnetic state, whose order, uneven filling of the orbitals or slight distortion can give a site a gradient or an asymmetry that the structure's symmetry forbids. Where it makes a site's atoms differ, the largest is given. An NQR line leaves out the hyperfine field of that order, which would split it."], "caution": "Some of these results are doubtful; see the notes after them.", "structure": {"cell": {"a": 4.128, "b": 5.254, "c": 7.689}, "sites": [["Sc", "4i", 0, 0, 0.2962], ["Cu", "4g", 0, 0.2736, 0], ["Zn", "2b", 0, 0.5, 0.5]], "relaxed_in": "r²SCAN", "starting_structure": "a calculated one from the Alexandria database"}, "values": {"sites": {"Sc": {"Vzz_1e21_V_per_m2": -0.74, "asymmetry": 0.26, "isotope": "45Sc", "quadrupole_coupling_size_MHz": 3.93, "highest_NQR_line_MHz": 0.836}, "Cu": {"Vzz_1e21_V_per_m2": 6.3, "asymmetry": 0.16, "Vzz_axis": "along c", "isotope": "63Cu", "quadrupole_coupling_size_MHz": 33.5, "highest_NQR_line_MHz": 16.8}, "Zn": {"Vzz_1e21_V_per_m2": 5.75, "asymmetry": 0.15, "isotope": "67Zn", "quadrupole_coupling_size_MHz": 17.0, "highest_NQR_line_MHz": 5.06}}}, "ground_state": {"method": "r²SCAN", "program": "dft", "energy_above_hull_meV_per_atom": 25, "magnetic_order": "ferromagnetic", "kind_of_order_is_decided_in_this_method": false}, "notes_on_the_results": {"notes": ["By Löwdin's projections, Cu's d orbitals hold 9.71 electrons, and dxy + dx²−y² − (dxz + dyz)/2 − dz² is +0.02, with z along the axis of Vzz. These counts move charge from anions to cations, so they compare only between sites with like neighbours, and to about 0.03 electron. A positive imbalance makes Vzz more positive, but uneven p orbitals, which aren't counted, often outweigh it.", "At Sc and Zn, a coarser mesh of k-points may change the gradient by up to a quarter, or by 0.04 × 10²¹ V/m² where it is small.", "The remaining notes are on the crystal's structure and ground state.", "The magnetic order is undecided, since the lowest states are too close to rank with confidence. DFT often gives a metal weak moments that the real one lacks, so this one's may not be real."]}, "run_times": {"this_property": ["r²SCAN single point with electric field gradients, 2 runs (5 atoms, spin-polarised): 48 s (2,304 k-points) and 86 s (4,800 k-points) on 16 vCPUs (AMD EPYC).", "r²SCAN single point (5 atoms, 1,152 k-points, spin-polarised): 70 s on 4 vCPUs (AMD EPYC).", "Together these used 40 vCPU-minutes."]}}